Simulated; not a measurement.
{"formula": "BiCuPdSe3", "space_group": "P2_12_12_1", "property": "point defect", "of": {"defect": "Bi on Pd's site"}, "method": {"name": "DD-RSH-CAM supercell at one k-point, with the atoms held where r²SCAN left them after a search in PBEsol, and corrected for its size", "program": "VASP 6.6.1, with our DFT code for the band gap and the permittivities, our DFT code for the step to the valence-band top, and pydefect 0.10.1 for the correction", "known_error": "This sort of defect wasn't checked systematically, but donors' levels deeper than 0.1 eV were 0.4 eV from measured ones on average, and anion vacancies' 0.2 eV. Any check of this hybrid's levels against measurement, here or in the notes, used r²SCAN's step from the supercell's highest filled level to the valence-band top. None was repeated with the hybrid's own step, which is used here. That step is calculated in our DFT code, and is taken to be the same in VASP."}, "notes": ["Charges from +3 to −1 were calculated, in a supercell of 48 atoms whose images lie 9.5 Å apart. There, at one mean-value k-point, away from Γ, VASP relaxed 19 defect structures with PBEsol, and then, with r²SCAN, the best at each charge that the defect held. A relaxation stops, often at its first step in the second functional, once it is predicted to gain under 4 meV more in the first or 8 meV in the second, and that gain is counted. One that runs out of steps may have up to 50 meV left. The size correction (after Kumagai and Oba) uses a static permittivity of 29 to 35 by axis, from our DFT code's perturbation theory with r²SCAN. That functional gives this crystal a direct gap of only 0.53 eV, so the permittivity is a rough one, from a coarse k-mesh that avoids the points of high symmetry.", "Only the nearest neighbours are listed, so longer bonds may be left out.", "The remaining notes are on the crystal's structure and ground state.", "r²SCAN puts Cu's and Ag's filled d levels too high, so such a compound's gap is typically 0.6 to 1.1 eV too narrow, and can close."], "caution": "Some of these results are doubtful; see the notes after them.", "values": {"host_band_gap_eV": 1.03, "stable_charges": [1, 0, -1], "transition_levels": [{"charges": "+1/0", "above_valence_band_eV": 0.49, "below_conduction_band_eV": 0.54}, {"charges": "0/-1", "above_valence_band_eV": 0.53, "below_conduction_band_eV": 0.51}]}, "structure": {"cell": {"a": 5.125, "b": 8.054, "c": 13.437}, "sites": [["Bi", "4a", 0.0879, 0.1216, 0.1326], ["Cu", "4a", 0.0301, 0.1147, 0.4393], ["Pd", "4a", 0.0068, 0.6342, 0.7503], ["Se", "4a", 0.2284, 0.1331, 0.9124], ["Se", "4a", 0.2331, 0.6331, 0.9142], ["Se", "4a", 0.2463, 0.3822, 0.7026]], "relaxed_in": "r²SCAN", "starting_structure": "a measured one from the Crystallography Open Database"}, "ground_state": {"method": "r²SCAN", "program": "our DFT code", "energy_above_hull_meV_per_atom": 0, "magnetic_order": "none"}, "notes_on_the_results": {"notes": ["Those differ slightly, which adds to the error of any difference between the runs, and can by itself fail a check.", "VASP then ran DD-RSH-CAM on three of the defect's structures and on the perfect cell, with the atoms held. Those are the states that were stable in r²SCAN or might become so, and the hybrid hasn't tested any other charge. The valence-band top is the perfect cell's highest level, moved by DD-RSH-CAM's own step from its k-point to the true top, and the gap of 1.0 eV is DD-RSH-CAM's by our DFT code. These values leave out spin–orbit coupling, which narrows the ground state's gap by 0.09 eV. The step from the perfect cell's highest filled level to the valence-band top is 0.13 eV, by two DD-RSH-CAM runs in our DFT code on r²SCAN's structures: the perfect supercell at its one k-point, and the crystal's own cell on a k-mesh. Having only one k-point shifts that level, usually downwards through the exact exchange, and counting the step from it cancels that error. DD-RSH-CAM's share of exact exchange falls from 100% at short range to 4% at long range, which is the inverse of the crystal's electronic permittivity, and is half way between at 0.4 Å. Where a band edge is made of d levels whose shell isn't full, DD-RSH-CAM's gap can be far too wide: by 1 to 3 eV in the monoxides from MnO to NiO (Liu et al., 2020, J. Phys.: Condens. Matter 32, 015502). In our tests it is 0.7 eV too wide in TiO₂, whose shell is empty, and in LiCoO₂, whose cobalt has no moment, it is 6.5 eV where HSE06 gives 4.2. In our tests DD-RSH-CAM gives Cu₂O its measured gap, but makes those of CuCl, CuBr and CuI 0.5 to 0.8 eV too wide.", "As the Fermi level rises through the gap, the defect's charge goes from +1 to 0, then −1. (+1/0) lies 0.49 eV above the valence-band top and 0.54 eV below the conduction-band bottom. (0/−1) lies 0.53 eV above the valence-band top and 0.51 eV below the conduction-band bottom.", "Counting from the valence-band top, the study from r²SCAN's energies, in HSE06's gap of 1.0 eV, has (+1/−1) at 0.57 eV. That puts (+1/−1) 0.43 eV below HSE06's conduction-band bottom. Not all of that study's levels are settled.", "At a charge of +1, it has 4 Se at 2.77 to 2.87 Å and 1 Bi at 3.24 Å, where Pd had 4 Se at 2.46 to 2.50 Å and 1 Bi at 3.37 Å, and lies 0.5 Å off the site. At a charge of 0, with one unpaired electron and 33% of the atoms' spin on one Bi and one Se, it has 4 Se at 2.81 to 2.92 Å and 2 Bi at 3.31 to 3.35 Å, where Pd had 4 Se at 2.46 to 2.50 Å and 2 Bi at 3.27 to 3.37 Å. At a charge of −1, it has 4 Se at 2.83 to 2.93 Å and 2 Bi at 3.25 to 3.32 Å, where Pd had 4 Se at 2.46 to 2.50 Å and 2 Bi at 3.27 to 3.37 Å.", "Not every starting structure settled in the search for a distortion that traps an electron at a charge of +1, so a lower state at a charge of 0 may have been missed.", "The charge 0 is stable by only 0.02 eV, which is within this method's error, so it may not be stable at all.", "The remaining notes are on the crystal's structure and ground state.", "The ground state's band edges weren't searched for again with spin–orbit coupling, so its gap with that may be too wide."]}, "run_times": {"this_property": ["Our DFT code, r²SCAN DFPT permittivity and Born charges with their ground state (24 atoms, 72 k-points, 200-point k-mesh for the density and further k-points of its own for the field's response): 13 min on 16 vCPUs (AMD EPYC).", "Our DFT code, RPA@r²SCAN dielectric matrix at one q-point with its ground state (24 atoms, 2 k-points, 2,314 empty bands, 100 eV screening cutoff): 81 s on 16 vCPUs (AMD EPYC).", "Our DFT code, DD-RSH-CAM single point (24 atoms, 30 k-points): 6.5 min on 32 vCPUs (AMD EPYC).", "Our DFT code, DD-RSH-CAM's screened stand-in single point with band energies (24 atoms, 30 k-points, bands at 9 k-points): 13 min on 32 vCPUs (AMD EPYC).", "Our DFT code, HSE06 single point with band energies (24 atoms, 30 k-points, bands at 9 k-points): 12 min on 32 vCPUs (AMD EPYC).", "Our DFT code, r²SCAN single point with band energies (24 atoms, 54 k-points, bands at 4 k-points): 23 s on 16 vCPUs (AMD EPYC).", "Our DFT code, r²SCAN DFPT permittivity and Born charges with their ground state (24 atoms, 30 k-points): 36 min on 16 vCPUs (AMD EPYC).", "Our DFT code, r²SCAN DFPT Γ-point phonons with their ground state (24 atoms, 30 k-points): 6.2 h on 16 vCPUs (AMD EPYC).", "pydefect, finite-size charge corrections, 20 runs: 2 to 3 s each on 4 vCPUs (AMD EPYC), summing to 41 s.", "Our DFT code, DD-RSH-CAM single point of the perfect supercell for the step to the valence-band top (48 atoms, 1 k-point): 19 s on 16 vCPUs (Intel Xeon).", "Our DFT code, DD-RSH-CAM single point with band edges for the step to the valence-band top (24 atoms, 30 k-points): 1.9 min on 16 vCPUs (Intel Xeon).", "Its runs, timed or not, include those on the perfect crystal, and the semilocal search for the defect's structures."]}}